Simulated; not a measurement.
{"formula": "Y4Ag2In5", "space_group": "P2/m", "property": "orbital make-up of the electronic states", "method": {"name": "r²SCAN, with Löwdin's projections of the states", "program": "our DFT code", "known_error": "In our tests on 61 crystals, our DFT code and VASP agreed within 0.05 eV on a centre and 1 point on a share nine times in ten, but another choice of orbitals often changes a share by 10 to 60% of itself, and typically moves a centre by 0.1 eV, or by 0.3 for an early metal's d and 0.7 for a metal's p."}, "notes": ["Our DFT code projects the states on free atoms' orbitals, made orthogonal by Löwdin's method, and our own script averages over energy, so counts and shares are approximate.", "A shell's centre is the mean energy of the middle 80% of its filled states, over all its element's atoms, and its marks are the means around their 10% and 90% points. Its count includes its share of the bonds, so a formally empty shell has one too.", "Energies are from the Fermi level, and states are counted down to −12 eV, or −17 for Y 4d, In 5s and In 5p. A shell may have gaps between its marks, so its centre is a mean and needn't be a level. Weight in a distant band can pull a mark far out, and the centre too.", "Densities of states are of both spins, and are converged to about 5%, except beside narrow peaks and in dips. Those at the Fermi level are averaged over about 0.1 eV, so beside a steep edge they take in its tail.", "The rest of the states lies in shells that aren't named, such as most elements' outer s, or in no orbital, as between the atoms. Most metals' empty p shells aren't projected on, so their neighbours' counts and shares take in part of that weight.", "The d shell of Y is wide enough to take in part of the neighbours' states, so its weight in the filled states and at the Fermi level can be too high.", "These states are calculated without spin–orbit coupling, which would split In 5p."], "structure": {"cell": {"a": 7.716, "b": 3.593, "c": 9.947, "beta": 94.7}, "sites": [["Y", "2m", 0.2417, 0, 0.5606], ["Y", "2m", 0.3247, 0, 0.1226], ["Ag", "2n", 0.4344, 0.5, 0.3655], ["In", "1b", 0, 0.5, 0], ["In", "2n", 0.0568, 0.5, 0.3071], ["In", "2n", 0.3198, 0.5, 0.841]], "relaxed_in": "r²SCAN", "starting_structure": "a calculated one from the Alexandria database"}, "values": {"filled_shells": {"Y 4d": {"electrons_per_atom": 2.1, "centre_eV": -2.02, "lower_mark_eV": -5.7, "upper_mark_eV": -0.2}, "Ag 4d": {"electrons_per_atom": 9.7, "centre_eV": -5.43, "lower_mark_eV": -6.0, "upper_mark_eV": -4.7}, "In 5s": {"electrons_per_atom": 1.1, "centre_eV": -5.64, "lower_mark_eV": -7.8, "upper_mark_eV": -2.5}, "In 5p": {"electrons_per_atom": 2.2, "centre_eV": -2.35, "lower_mark_eV": -6.1, "upper_mark_eV": -0.5}}, "states_at_the_fermi_level_per_eV_per_atom": 0.69, "mean_states_per_eV_per_atom_in_ranges_from_the_fermi_level": {"−1.5 to 0 eV": 0.58, "−0.3 to 0 eV": 0.63, "0 to 0.3 eV": 0.7, "0 to 1.5 eV": 0.55}, "shares_at_the_fermi_level_percent": {"Y 4d": 58, "In 5p": 28, "In 5s": 2, "Ag 4d": 2, "the rest": 10}, "states_at_the_fermi_level_per_eV_per_atom_of_its_element": {"Y 4d": 1.1, "Ag 4d": 0.058, "In 5s": 0.037, "In 5p": 0.42}}, "ground_state": {"method": "r²SCAN", "program": "our DFT code", "energy_above_hull_meV_per_atom": 71, "magnetic_order": "none"}, "notes_on_the_results": {"notes": ["Within 1.5 eV of the Fermi level the density of states, per eV and atom and averaged over about 0.1 eV, is highest (0.73) at +0.10 eV. It stays above half of that from −2.48 to +1.08 eV, which reaches beyond those 1.5 eV. Within 1.5 eV of the Fermi level it is lowest (0.35) at +1.15 eV."]}, "run_times": {"this_property": ["Our DFT code, r²SCAN single point with density of states (11 atoms, 200 k-points, 1,134-point k-mesh for the density of states): 31 s on 16 vCPUs (AMD EPYC)."]}}